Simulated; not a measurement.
{"formula": "KTl2In3Cl6", "space_group": "C2/m", "property": "relaxed structure and formation energy", "method": {"name": "r²SCAN+rVV10", "program": "our DFT code"}, "notes": ["A learned potential took the relaxation's first steps, and DFT finished it. No distortion of lower symmetry was looked for, except any that an order of spins or orbitals brings, so the crystal may be unstable against one.", "The values with spin–orbit coupling rest on a further run, with no atom moved. All the others leave it out. In our tests on six compounds, our DFT code and VASP differed by 0.01 eV per atom on average in the coupling's effect on the formation energy.", "The hull is built from a list of measured and predicted phases of these elements, in the same method. Most of those were relaxed by a learned potential and then loosely by DFT, which in a few left the potential's cell as it was.", "Without spin–orbit coupling, which lowers free atoms of Tl, Pb, Bi and Po, the cohesive energy is too high.", "A label such as In1 counts that element's sites, in the structure's order.", "The formation energy is relative to bcc K, hcp Tl, fcc In and Cl₂ molecules.", "Our list of phases has no other structure of this formula, so none was compared.", "Without spin–orbit coupling, the gap in r²SCAN+rVV10 of a halide of Tl or Pb is typically about 10% too narrow.", "With spin–orbit coupling a gap in r²SCAN+rVV10 is usually too narrow, so it needn't be nearer the real one than the gap without."], "values": {"formation_energy_eV_per_atom": -1.23, "energy_above_hull_meV_per_atom": 85, "cohesive_energy_eV_per_atom": 3.02, "band_gap_eV": 2.32, "gap_is_direct": true, "least_direct_gap_eV": 2.32, "density_g_per_cm3": 4.41, "volume_Å3_per_atom": 31.56, "magnetic_order": "none", "formation_energy_with_spin_orbit_eV_per_atom": -1.196, "band_gap_with_spin_orbit_eV": 2.21, "least_direct_gap_with_spin_orbit_eV": 2.21, "dimensions_of_bonding": 3, "is_polar": false, "nearest_neighbours_Å": {"K–Cl": 3.05, "In–Cl": 3.09, "Tl–Cl": 3.16}, "neighbours": {"K": "6 Cl (4 at 3.05 and 2 at 3.12 Å) [KCl₆ octahedron]", "Tl": "6 Cl (2 at 3.16, 2 at 3.17 and 2 at 3.24 Å) [TlCl₆ octahedron, angles 87 to 95°]", "In1": "6 Cl (4 at 3.18 and 2 at 3.20 Å) [InCl₆ octahedron, angles 85 to 95°]", "In2": "6 Cl (2 at 3.09, 2 at 3.15 and 2 at 3.25 Å) [InCl₆ octahedron]", "Cl1": "3 In (2 at 3.09 and 1 at 3.20 Å), 1 K at 3.12 Å and 2 Tl at 3.24 Å", "Cl2": "1 K at 3.05 Å, 3 In (1 at 3.15, 1 at 3.18 and 1 at 3.25 Å) and 2 Tl at 3.16 and 3.17 Å"}, "lowest_mixture_of_other_formulas": [{"formula": "Tl3InCl6", "space_group": "P4_2/m", "share_of_atoms": 0.556, "formation_energy_eV_per_atom": -1.358, "structure_is_by_analogy": true}, {"formula": "K3InCl6", "space_group": "P2_1/c", "share_of_atoms": 0.278, "formation_energy_eV_per_atom": -2.017, "structure_is_from": "the Materials Project"}, {"formula": "In", "share_of_atoms": 0.167}], "energy_above_that_mixture_meV_per_atom": 85}, "structure": {"cell": {"a": 7.784, "b": 13.283, "c": 7.741, "beta": 108.87}, "sites": [["K", "2a", 0, 0, 0], ["Tl", "4g", 0, 0.3348, 0], ["In", "2d", 0, 0.5, 0.5], ["In", "4h", 0, 0.1687, 0.5], ["Cl", "4i", 0.2326, 0, 0.7386], ["Cl", "8j", 0.2399, 0.1617, 0.2409]], "relaxed_in": "r²SCAN+rVV10", "before_relaxation": {"source": "a calculated one from the Alexandria database", "space_group": "C2/m", "cell": {"a": 7.903, "b": 13.711, "c": 7.908, "beta": 109.49}, "sites": [["K", "2a", 0, 0, 0], ["Tl", "4g", 0, 0.3329, 0], ["In", "2d", 0, 0.5, 0.5], ["In", "4h", 0, 0.1658, 0.5], ["Cl", "4i", 0.2412, 0, 0.7472], ["Cl", "8j", 0.2451, 0.1631, 0.2471]]}}, "notes_on_the_results": {"notes": ["Through its 6 Cl, Tl shares edges with 3 Tl and 6 In, and corners with 6 In. Through its 6 Cl, each In shares edges with 4 Tl and 6 In, and corners with 4 Tl. That count leaves out K.", "No moments survive from a start with parallel spins.", "The band gap is direct, at the zone-boundary point k = (0.5, 0.5, −0.5). The valence bands are as high at the zone-boundary point k = (0, 1, 0), to within 0.01 eV. Here k is in the reciprocal axes of the conventional cell."], "on_the_method": {"known_error": "On compounds with a large volume per atom in our tests, it missed measured formation enthalpies by 0.06 eV per atom and volumes by 1.7% on average. Its competing phases and elements may have used any of our builds. Put on one zero, their energies agreed within 0.13 meV per atom in nine of ten, but about one magnetic run in fifty ended in another state."}}, "run_times": {"relaxation_and_ground_state": ["The learned potential PET-MAD, first guess at the structure, which DFT may not use (12 atoms): 13 s on 4 vCPUs (Intel Xeon).", "Our DFT code, r²SCAN+rVV10 single point, 2 runs (12 atoms, 3×3×3 k-mesh): 10 s and 15 s (spin-polarised) on 4 vCPUs (Intel Xeon).", "Our DFT code, r²SCAN+rVV10 relaxation, 2 runs (12 atoms): 9 s (3×3×3 k-mesh, 7 steps) and 10 s (96 k-points, 2 steps) on 16 vCPUs (Intel Xeon).", "Our DFT code, r²SCAN+rVV10 single point with band energies, 2 runs (12 atoms, 3×3×3 k-mesh): 7 s (bands at 72 k-points) and 7 s (bands at 42 k-points) on 16 vCPUs (Intel Xeon).", "Our DFT code, r²SCAN+rVV10+SOC single point with band energies, 2 runs (12 atoms, 3×3×3 k-mesh): 9 s (bands at 8 k-points) and 9 s (with a search for the band edges over many further k-points) on 16 vCPUs (Intel Xeon).", "Together these used 16 vCPU-minutes."]}}